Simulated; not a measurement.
{"material": "amorphous Sn₆₂Zn₃₈ oxide", "family": "amorphous oxide semiconductors", "design": {"base": "Zn", "second": "Sn", "second_percent": 62, "third": null, "third_percent": 0, "fourth": null, "fourth_percent": 0}, "nominal_atomic_percent": {"O": 61.83, "Sn": 23.66, "Zn": 14.5}, "method": "One cell of this glass, which learned potentials quenched from the melt and DFT then relaxed. One cell's values scatter about the glass's. Springs kept the hot anions from pairing. So fast a quench leaves more disorder than a real glass has, and the composition may really crystallise or unmix. VASP then calculated the cells in r²SCAN+rVV10 at one k-point, without spin. A cell counts as relaxed if no force is over 0.15 eV/Å. A learned potential proposes how the ions follow a strain or a field, and directions in which it slides are pinned. That can leave one cell's modulus a fifth too high. The moduli are Voigt's averages, an upper bound. Neighbours are counted within 1.32 times the cation's usual distance to its three nearest anions, and their means are over the cations. The mean bond length averages each kind of bond's median. The formation energy is from the elements' crystals and molecules, whose runs had their own cutoff and k-meshes, with no correction. The electrons' responses are plain r²SCAN's. ε∞ is from our DFT code, by perturbation theory on a 3×3×3 mesh, with the cells as VASP had relaxed them. The ions' part of κ is VASP's, with Born charges from a finite field at one k-point. The spectrum is VASP's, of independent electrons on a 3×3×3 mesh, with the empty bands raised by HSE06's shift. Tauc's line is fitted where α is 30,000 to 200,000 per cm, and no gap is given where it ends well below the cells' lowest transitions. The index is at 633 nm, from our DFT code's ε∞, with that spectrum's dispersion.", "check_against_measurements": {"summary": "Against measurements on dense films and bulk glasses of oxides and oxynitrides, this method's mean error, and its root-mean-square error in a change, were: density 1% low and 5% (45 cases); Young's modulus 18% low and 21% (29 cases); index 1% high and 3% (34 cases); dielectric constant κ 3% low and 37% (76 cases); Tauc gap 13% low and 23% (31 cases, and 1 with no value). Over amorphous materials of all sorts, they were 1% high and 2% for 50 bond lengths, and 1% high and 13% for 53 coordination numbers. No formation energy or thermal conductivity was compared. Those cases had ε∞ from VASP's finite field at one k-point, so the index and κ with our DFT code's ε∞ haven't been compared with measurements.", "properties": {"density": {"bar": "met", "least_change_taken_as_resolved": "12%"}, "Young's modulus": {"bar": "missed, with an error in a change of 21% (23% among films), against a bar of 11% and 64% for predicting no change", "least_change_taken_as_resolved": "26%"}, "refractive index": {"bar": "missed, with an error in a change of 4.1% among films, against a bar of 3.5% and 19% for predicting no change", "least_change_taken_as_resolved": "7%"}, "dielectric constant κ": {"bar": "missed, with an error in a change of 37% (45% among films), against a bar of 15% and 90% for predicting no change", "least_change_taken_as_resolved": "57%"}, "mean bond length": {"bar": "missed, with an error in a change of 2.7% among films, against a bar of 2% and 22% for predicting no change", "least_change_taken_as_resolved": "4%"}, "mean coordination number": {"bar": "missed, with an error in a change of 13% (15% among films), against a bar of 10% and 69% for predicting no change", "least_change_taken_as_resolved": "17%"}}}, "atoms_in_the_cell": {"O": 63, "Sn": 24, "Zn": 15}, "density_g_per_cm3": 6.352, "youngs_modulus_gpa": 103.507, "mean_coordination": 5.538, "mean_bond_length_angstrom": 2.054, "formation_energy_ev_per_atom": -1.692, "static_dielectric_constant": 16.814, "refractive_index": 2.127, "bulk_modulus_gpa": 108.631, "shear_modulus_gpa": 38.588, "electronic_dielectric_constant": 4.293, "hse06_gap_between_levels_at_gamma_ev": 2.325, "failures": [], "structure_from_the_learned_potential": {"cubic_cell_side_angstrom": 10.828, "positions_angstrom": {"O": [[10.322, 9.637, 10.608], [7.053, 9.295, 0.629], [9.817, 2.805, 2.798], [2.67, 10.644, 2.769], [0.961, 3.03, 8.055], [2.751, 4.414, 6.455], [3.647, 7.312, 8.133], [4.554, 3.737, 2.378], [6.729, 0.875, 9.894], [9.044, 1.744, 8.578], [0.019, 10.401, 8.124], [6.037, 6.488, 1.684], [6.94, 1.517, 2.468], [4.935, 10.613, 8.15], [8.451, 1.642, 4.685], [2.985, 1.671, 7.035], [10.805, 7.684, 4.813], [10.733, 4.464, 4.546], [4.429, 0.982, 0.562], [6.84, 3.778, 4.646], [8.919, 10.151, 6.102], [0.67, 7.8, 7.923], [2.885, 2.86, 10.078], [2.648, 9.824, 8.268], [8.005, 4.179, 9.098], [10.617, 10.724, 3.012], [4.417, 10.261, 5.584], [4.24, 8.755, 0.111], [0.188, 1.44, 5.908], [3.57, 7.71, 2.843], [8.981, 7.601, 1.573], [8.737, 0.921, 0.869], [2.59, 5.225, 9.041], [1.891, 2.881, 1.51], [10.598, 2.703, 10.459], [8.3, 6.69, 9.886], [4.706, 5.435, 4.461], [1.907, 2.719, 4.385], [5.925, 3.615, 10.49], [8.497, 5.683, 4.394], [8.832, 7.612, 6.665], [9.36, 3.388, 6.545], [8.218, 9.557, 3.353], [7.992, 9.014, 8.812], [4.662, 1.894, 4.701], [2.795, 7.462, 5.841], [6.096, 8.497, 6.973], [2.295, 5.419, 3.525], [1.331, 9.849, 5.638], [10.729, 5.228, 9.791], [6.758, 5.652, 6.977], [2.042, 10.453, 0.04], [3.443, 5.511, 0.644], [8.319, 4.633, 1.136], [5.537, 9.943, 2.5], [6.968, 1.253, 7.14], [0.292, 5.326, 6.895], [5.104, 2.919, 7.82], [6.531, 7.684, 4.327], [5.755, 6.497, 9.588], [1.056, 8.221, 2.451], [0.537, 5.114, 1.478], [1.886, 7.728, 10.589]], "Sn": [[1.881, 7.368, 4.062], [1.415, 4.173, 10.715], [2.634, 8.97, 1.422], [1.097, 9.183, 9.413], [9.938, 3.718, 8.69], [3.792, 6.922, 10.09], [8.846, 0.718, 2.921], [4.068, 8.927, 7.011], [6.573, 5.766, 5.039], [4.198, 5.743, 2.512], [0.808, 3.401, 6.063], [1.984, 6.297, 7.371], [6.903, 5.355, 10.802], [8.691, 8.554, 10.625], [6.314, 0.354, 0.975], [0.971, 3.856, 2.963], [6.812, 2.598, 8.893], [10.53, 8.975, 6.52], [8.814, 3.664, 4.415], [9.066, 1.267, 6.58], [4.914, 1.194, 6.58], [7.265, 7.205, 8.071], [3.117, 3.339, 8.18], [6.794, 8.322, 2.442]], "Zn": [[3.655, 3.71, 4.734], [2.442, 1.101, 1.287], [1.162, 0.37, 4.241], [9.943, 0.754, 10.085], [9.783, 5.905, 0.771], [1.563, 0.381, 7.109], [7.562, 8.879, 5.482], [9.118, 2.911, 0.932], [5.861, 2.754, 3.394], [3.884, 10.528, 9.842], [10.078, 8.76, 2.948], [4.345, 10.799, 3.74], [9.828, 6.188, 5.705], [4.336, 3.033, 0.593], [6.825, 10.393, 8.378]]}}, "structure_relaxed_by_dft": {"cubic_cell_side_angstrom": 10.814, "positions_angstrom": {"O": [[10.321, 9.6, 10.603], [7.043, 9.283, 0.632], [9.805, 2.809, 2.787], [2.654, 10.623, 2.763], [0.964, 3.02, 8.038], [2.752, 4.41, 6.436], [3.655, 7.299, 8.119], [4.552, 3.728, 2.379], [6.718, 0.887, 9.889], [9.03, 1.749, 8.569], [0.012, 10.395, 8.127], [6.029, 6.478, 1.68], [6.936, 1.52, 2.45], [4.937, 10.608, 8.137], [8.442, 1.637, 4.674], [2.984, 1.667, 7.027], [10.79, 7.672, 4.801], [10.716, 4.458, 4.54], [4.41, 0.98, 0.561], [6.823, 3.757, 4.685], [8.907, 10.143, 6.095], [0.673, 7.787, 7.914], [2.878, 2.847, 10.057], [2.65, 9.802, 8.255], [7.999, 4.186, 9.09], [10.606, 10.698, 3.022], [4.419, 10.248, 5.571], [4.247, 8.752, 0.109], [0.178, 1.444, 5.901], [3.577, 7.698, 2.833], [8.957, 7.589, 1.594], [8.748, 0.902, 0.861], [2.595, 5.218, 9.024], [1.898, 2.882, 1.51], [10.598, 2.701, 10.441], [8.304, 6.677, 9.885], [4.699, 5.43, 4.457], [1.896, 2.693, 4.368], [5.913, 3.614, 10.474], [8.476, 5.674, 4.377], [8.824, 7.597, 6.663], [9.335, 3.395, 6.54], [8.187, 9.552, 3.364], [7.992, 9.005, 8.81], [4.652, 1.892, 4.687], [2.793, 7.455, 5.823], [6.089, 8.476, 6.964], [2.29, 5.406, 3.524], [1.319, 9.84, 5.64], [10.72, 5.228, 9.776], [6.743, 5.639, 6.986], [2.033, 10.438, 0.037], [3.443, 5.496, 0.638], [8.303, 4.616, 1.153], [5.511, 9.932, 2.496], [6.957, 1.256, 7.126], [0.297, 5.32, 6.885], [5.098, 2.927, 7.808], [6.512, 7.666, 4.325], [5.758, 6.498, 9.578], [1.055, 8.197, 2.43], [0.546, 5.121, 1.479], [1.897, 7.708, 10.572]], "Sn": [[1.879, 7.358, 4.046], [1.419, 4.178, 10.699], [2.639, 8.96, 1.42], [1.101, 9.165, 9.402], [9.932, 3.719, 8.674], [3.801, 6.918, 10.077], [8.838, 0.71, 2.913], [4.069, 8.918, 7.002], [6.56, 5.754, 5.047], [4.196, 5.732, 2.508], [0.817, 3.4, 6.048], [1.991, 6.291, 7.354], [6.897, 5.348, 10.796], [8.681, 8.541, 10.627], [6.287, 0.347, 0.974], [0.956, 3.846, 2.953], [6.803, 2.606, 8.881], [10.509, 8.959, 6.514], [8.797, 3.658, 4.414], [9.048, 1.27, 6.573], [4.912, 1.196, 6.564], [7.264, 7.199, 8.068], [3.118, 3.341, 8.164], [6.771, 8.312, 2.446]], "Zn": [[3.647, 3.702, 4.703], [2.411, 1.097, 1.281], [1.164, 0.392, 4.241], [9.943, 0.741, 10.06], [9.77, 5.899, 0.786], [1.557, 0.388, 7.108], [7.542, 8.881, 5.47], [9.099, 2.893, 0.918], [5.87, 2.756, 3.386], [3.875, 10.547, 9.818], [10.063, 8.739, 2.957], [4.326, 10.812, 3.733], [9.814, 6.174, 5.688], [4.322, 3.029, 0.59], [6.832, 10.388, 8.379]]}}, "run_times": ["melt and quench on the learned potential PET-MAD-S 1.6, 5 runs (100 to 102 atoms): 2,978 to 4,493 s each on 16 vCPUs (AMD EPYC, Intel Xeon).", "r²SCAN response to a field in our DFT code, 4 runs (100 to 102 atoms): 28 to 34 s each on one H100."]}